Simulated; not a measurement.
{"formula": "CaRh2Sn2", "space_group": "P4/nmm", "property": "surface energy and work function", "of": {"face": "(0 0 1)", "terminations": ["Ca, with Sn at 1.24 Å beneath it as cut", "Rh, with 2 Sn at 1.42 Å beneath it as cut"]}, "method": {"name": "r²SCAN on a slab", "program": "dft", "known_error": "In our r²SCAN tests, work functions were 0.2 eV too low on average and up to 0.7 (37 faces of 16 crystals), and five elements' mean surface energies within 21% of measurement; compounds' are untested."}, "notes": ["The surface stress is rough: in our test on one face of a metal, it went from 0.8 to 1.9 N/m with the mesh and the thickness.", "The cut breaks 20.2 Ca–Rh (3.42 Å), 20.2 Ca–Sn (3.55 Å) and 5.0 Rh–Sn (2.59 Å) bonds per nm², for the two new faces together.", "The slab's two sides differ, so its energy and stress are their means, and any pair of numbers is in the order of the terminations.", "The slab is bare and stoichiometric. A learned potential (PET-OMat) chose its cut and starting positions, from which r²SCAN relaxed it, with its middle held. A reconstruction may have been missed, and no other thickness was tried.", "The values leave out spin–orbit coupling."], "values": {"mean_surface_energy_J_per_m2": 1.09, "work_function_eV": [2.52, 4.25], "mean_tensile_surface_stress_averaged_over_directions_N_per_m": 0.5, "outer_atoms_move_out_from_slab_middle_A": [{"Ca": -0.53}, {"Rh": -0.02}]}, "structure": {"origin_choice": 2, "cell": {"a": 4.451, "c": 10.752}, "sites": [["Ca", "2c", 0.25, 0.25, 0.2426], ["Rh", "2a", 0.75, 0.25, 0], ["Rh", "2c", 0.25, 0.25, 0.6324], ["Sn", "2b", 0.75, 0.25, 0.5], ["Sn", "2c", 0.25, 0.25, 0.8729]], "relaxed_in": "r²SCAN", "starting_structure": "a calculated one from the Alexandria database", "slab": {"atoms": 10, "thickness_A": 10.8, "surface_cell": {"a": 4.45, "b": 4.45, "gamma": 90.0}}}, "ground_state": {"method": "r²SCAN", "program": "dft", "energy_above_hull_meV_per_atom": 0, "magnetic_order": "none"}, "notes_on_the_results": {"notes": ["Another cut of this face gives 1.08 J/m², as the mean of its two sides."]}, "run_times": {"this_property": ["The learned potential PET-OMat, first guess at the structure, which DFT may not use (10 atoms): 7 s on 4 vCPUs (AMD EPYC).", "The learned potential PET-OMat, screening and relaxations of candidate slabs, 3 runs (at most 112 atoms): from 31 s (1 face) to 7.0 min (13 faces) on 16 vCPUs (AMD EPYC), summing to 9.2 min.", "r²SCAN relaxation in a fixed cell, 6 runs (cell with vacuum): from 10 s (10 atoms, 81 k-points, 4 steps) to 2.0 min (30 atoms, 36 k-points, 5 steps) on 16 vCPUs, summing to 6.1 min.", "r²SCAN single point (10 atoms, 169 k-points, cell with vacuum): 19 s on 4 vCPUs (AMD EPYC).", "r²SCAN single point, 9 runs: from 14 s (10 atoms, 1,183 k-points) to 54 s (30 atoms, 65 k-points, cell with vacuum) on 16 vCPUs, summing to 4.8 min.", "Together these used 5.4 vCPU-hours.", "These runs were for 6 cuts of its faces together."]}}